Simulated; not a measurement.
{"formula": "Sr2PdPt4Si3", "space_group": "P-4m2", "property": "band gap", "method": {"name": "HSE06, without phonons or spin–orbit coupling", "program": "dft", "known_error": "In our tests HSE06 closed several narrow gaps, of up to 0.3 eV, and an optical one of 0.75 eV. A zero can also be false where the real crystal has a lower symmetry."}, "values": {"band_gap_eV": 0.0, "band_gap_with_spin_orbit_eV": null}, "structure": {"cell": {"a": 4.315, "c": 10.08}, "sites": [["Sr", "2g", 0, 0.5, 0.2438], ["Pd", "1a", 0, 0, 0], ["Pt", "1c", 0.5, 0.5, 0.5], ["Pt", "1d", 0, 0, 0.5], ["Pt", "2g", 0, 0.5, 0.8528], ["Si", "1b", 0.5, 0.5, 0], ["Si", "2g", 0, 0.5, 0.6199]], "relaxed_in": "r²SCAN", "starting_structure": "a calculated one from the Alexandria database"}, "ground_state": {"method": "r²SCAN", "program": "dft", "energy_above_hull_meV_per_atom": 109, "band_gap_eV": 0.0, "band_gap_with_spin_orbit_eV": 0.0, "magnetic_order": "none"}, "notes_on_the_results": {"notes": ["HSE06 with spin–orbit coupling wasn't run, since so plain a metal would have no gap with it either."]}, "run_times": {"this_property": ["HSE06 single point with band energies (10 atoms, 147 k-points, bands at 8 k-points): 28 s on 16 vCPUs (AMD EPYC)."]}}